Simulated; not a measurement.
{"property": "capture of carriers at a defect's level", "host": "monoclinic HfO₂", "formula": "HfO2", "space_group": "P2_1/c", "defect": "C on a site of O next to Si on a site of Hf", "symbol": "C_O–Si_Hf", "level": "(0/-1)", "lies_on": "site 1 of O's 2 kinds (4 Hf at a mean 2.20 Å in the crystal)", "series": ["Capture at the levels of C_O–Si_Hf in monoclinic HfO₂", "Capture at the (0/-1) level of C_O in monoclinic HfO₂, alone and with a neighbouring defect", "Capture at the (0/-1) level of Si_Hf in monoclinic HfO₂, alone and with a neighbouring defect"], "method": "Every value is calculated by DFT, and not measured, in our plane-wave PAW DFT code. Each is under its method's name: the screened hybrid HSE06; DD-r²SCAN, which is r²SCAN with a share of 1/ε∞ = 0.22 of unscreened exact exchange; the middle-range hybrid HISS; or plain r²SCAN, whose gap is too narrow. The cell has 144 sites, on r²SCAN's lattice, with one mean-value k-point and smooth cutoffs centred on 510 eV (HSE06 and HISS) and 540 eV (DD-r²SCAN and r²SCAN). Each charge's start came from a search of many sites, shapes and spins in r²SCAN and HSE06, on an earlier build. HSE06 relaxed those starts. To find two states that a downhill path joins, one charge's structure is then given the other charge and relaxed. Each method relaxed both states at those spins, and followed each along the line through the minima, with closed shells kept unpolarised. Lower electronic states were searched for at both minima's structures, and not at the other points. The points take a looser SCF tolerance than the default, which moved a test's energy by under 0.2 meV. Where the carrier leaves its orbital on the defect, the difference of the two curves is extended as a straight line. Levels have Kumagai and Oba's correction (Phys. Rev. B 89, 195205), and count from that method's own band edges. The ions beyond the cell are added, as a second vibration that a point charge displaces, to the relaxation energies, Huang–Rhys factors, light, barriers and cross-sections. Cross-sections follow Alkauskas, Yan and Van de Walle (Phys. Rev. B 90, 075202), on each method's anharmonic curves. All take HSE06's electron–phonon coupling with the bands within 26 meV of the edge, uncorrected for the cell's charge, and a point charge's Sommerfeld factor at HSE06's harmonic mean mass. That analysis is by our own code. There is no spin–orbit coupling, dispersion term, vibrational entropy or narrowing of the gap by vibrations.", "lab_check": {"result": "This kind missed most of the marks that were set before it was compared with measurements. Only its levels passed. The figures are HSE06's, mostly for Si, Ge and GaN, and no gate oxide or silicon nitride was checked.", "levels": "Passed in HSE06 and DD-r²SCAN, and missed in the other two. 55 of 57 were found, and missed by 0.13 eV on average (10% of the gap), and by up to 0.67. DD-r²SCAN's missed by 0.13, HISS's by 0.18 and r²SCAN's by 0.28. Differences within a host missed by 0.14 eV, which is 90% of their mean size, though those over 0.2 eV had the right sign in 93% of pairs. The only three in oxides (Ga₂O₃ and ZnO) were all about 0.4 eV too shallow (34 to 71% of their depth). HSE06's gaps of GaN and AlN are 8% too narrow, and the other hybrids' 5 to 16% too wide. Oxides' gaps may be further off.", "relaxation_energies": "Missed. 20 were too large by 0.17 eV on average (53% of the measured mean), as an offset and not a factor, and the other hybrids' were larger still. In GaN about 0.07 eV of that comes from how the measured ones are defined. Changes within a host were good to 28%, and those over 0.1 eV had the right sign in 96% of pairs. Ten phonon energies were 37% too low, largely as they leave out the ions beyond the cell.", "light": "Missed. All 16 energies were too low, by 0.45 eV on average (17%; DD-r²SCAN's missed by 12% and HISS's by 11%) and by up to 1.3 in ZnO, though changes over 0.2 eV within a host all had the right sign. Ten widths in GaN were within 11% on average, but their order was unreliable.", "cross_sections": "Missed badly. 30 of 44 got a value. The 16 that release under three times their relaxation energy were off by a median factor of 10, and by up to 10⁵. The other 14 were off by a median factor of about 6,000, and by up to 10¹⁰ or more, nearly all too low, as were all 7 at attractive centres.", "barriers": "Missed. The cross-sections' own had a value for only 11, which missed by 0.02 eV on average, or as much as their size. Of the 16 classical barriers on the curves, 8 were under 0.1 eV, and the rest were 0.12 to 2.3 eV. So a high barrier or a small cross-section here doesn't show that the real capture is slow."}, "known_error": "A random sample, of 69 levels of 25 defects, was repeated in HSE06 in a cell about twice as large, at one k-point. In gaps over 2 eV the levels moved by 0.3% of the gap on average, the relaxation energies by 1.5% of their mean and the barriers by 5% of theirs. In narrower gaps those were 1.3%, 7% and 27%, the last mostly in a few cases. Cross-sections typically moved under twofold, but at worst by over 10⁵ (in Ge). By the later, fuller set of those repeats, about one in nine distances between the minima, and one in seven Huang–Rhys factors, moved by 10% or more. Searching 26 crossings in all coordinates changed their barriers by about 20% of their mean, and lowered 5 by over 0.1 eV. In a small cell, VASP's HSE06 repeated 172 sums of the two relaxation energies to 0.3% of their mean in the wider gaps, and to 0.5% in the narrower. In one more it ended in another electronic state, and was 55% higher. A barrier that rests on an extended curve is rough. Searching 61 defects again, with three times the random moves, found a lower state at 7 of their 183 stable charges (4%).", "definitions": "Q is the mass-weighted distance along the straight line from the higher charge's minimum (x = 0) to the lower's (x = 1). A charge's relaxation energy is its energy at the other's structure above its own minimum. Its phonon energy is from the cell's curvature along Q about that minimum, and its Huang–Rhys factor counts the phonons in its relaxation. A barrier on the curves is the least classical energy at which the two states meet, with the carrier at its band's edge. Tunnelling or a crossing off the line can make a real activation energy far lower, and a repulsive centre's field adds to it. Marcus's is (released − λ)²/4λ, for the mean relaxation energy λ, where the two are within twofold. A capture is inverted if it releases more than the final charge's relaxation energy. Light's energies are vertical ones, between the level and that band's edge. They're given where they lie in the gap and both charges keep the carrier on the defect, and don't show that it glows. A width is at half height, for a Gaussian. It takes one vibration along the line for all those in the cell, and so is narrower than they would give wherever soft and stiff ones both take part. A cross-section is for direct capture by many phonons alone, into one final structure, and is the coefficient over √(3kT/m), with the density-of-states mass. It leaves out capture through excited or hydrogen-like states, other vibrations, Auger capture and light, so a real one can be far larger. The carrier is taken to be in its band, though many oxides trap holes by themselves. A host's atom between the sites, with an empty site beside it, has sometimes just swung aside by about 1 Å, with its bonds whole. A small v is a vacancy.", "notes_with_values_in_HSE06_unless_they_name_another_method": ["In this host HSE06 traps a hole with no defect, about 0.11 eV from its band's edge. So a defect binds one only by as much as its level is deeper than that.", "Some of these results are doubtful; see the notes after them."], "band_gap_eV": {"HSE06": 5.72, "DD-r²SCAN": 6.58, "HISS": 6.58, "r²SCAN": 4.59}, "level_above_valence_band_eV": {"HSE06": 3.36, "DD-r²SCAN": 3.63, "HISS": 3.87, "r²SCAN": 2.44}, "distance_between_the_minima_u½Å": {"HSE06": 4.48, "DD-r²SCAN": 4.46, "HISS": 4.52, "r²SCAN": 4.4}, "longest_move_of_an_atom_Å": {"HSE06": 0.68, "DD-r²SCAN": 0.67, "HISS": 0.69, "r²SCAN": 0.66}, "part_of_each_relaxation_energy_from_ions_beyond_the_cell_eV": 0.28, "states": [{"charge": 0, "net_spin_μB": 0, "structure_in_HSE06": "One Si lies 0.59 Å from a 7-fold site of Hf, with 3 O at 1.64 to 1.70 Å and 1 C at 1.81 Å. One C lies between the sites, with 1 O at 1.60 Å, 1 Si at 1.81 Å and 2 Hf at 2.25 to 2.55 Å. A 4-fold site of O is empty, 2.44 Å from the Si and 1.05 Å from the C. Those two atoms are 1.81 Å apart.", "relaxation_energy_eV": {"HSE06": 2.07, "DD-r²SCAN": 2.08, "HISS": 2.15, "r²SCAN": 1.82}, "phonon_energy_meV": {"HSE06": 49, "DD-r²SCAN": 47, "HISS": 51, "r²SCAN": 43}, "Huang_Rhys_factor": {"HSE06": 40.0, "DD-r²SCAN": 41.0, "HISS": 40.0, "r²SCAN": 39.0}}, {"charge": -1, "net_spin_μB": 1, "structure_in_HSE06": "One Si lies 0.58 Å from a 7-fold site of Hf, with 3 O at 1.66 to 1.74 Å and 1 C at 1.85 Å. One C lies 0.48 Å from a 4-fold site of O, with 1 Si at 1.85 Å, 3 Hf at 2.33 to 2.51 Å and 6 O at 2.55 to 2.99 Å. Those two atoms are 1.85 Å apart.", "relaxation_is_a_rough_one_from_an_extended_curve_in": "HSE06, HISS and r²SCAN", "relaxation_energy_eV": {"HSE06": 2.84, "DD-r²SCAN": 2.86, "HISS": 3.17, "r²SCAN": 2.71}, "phonon_energy_meV": {"HSE06": 35, "DD-r²SCAN": 36, "HISS": 37, "r²SCAN": 35}, "Huang_Rhys_factor": {"HSE06": 76.0, "DD-r²SCAN": 75.0, "HISS": 81.0, "r²SCAN": 73.0}}], "electron_capture": {"reaction": "C_O–Si_Hf(0) + e⁻ → C_O–Si_Hf(-1)", "centre": "neutral", "energy_released_eV": {"HSE06": 2.36, "DD-r²SCAN": 2.95, "HISS": 2.7, "r²SCAN": 2.15}, "barrier_rests_on_an_extended_curve_in": "HSE06, DD-r²SCAN, HISS and r²SCAN", "barrier_on_the_curves_eV": {"HSE06": 0.04, "DD-r²SCAN": 0.0, "HISS": 0.03, "r²SCAN": 0.05}, "Marcus's_barrier_eV": {"HSE06": 0.0, "DD-r²SCAN": 0.02, "HISS": 0.0, "r²SCAN": 0.0}, "emitted_light_eV": {"DD-r²SCAN": 0.09}, "absorbed_light_that_frees_the_carrier_eV": {"HSE06": 4.44, "DD-r²SCAN": 5.02, "HISS": 4.85, "r²SCAN": 3.97}, "doubts_on_the_cross_section": "A value over 2.7e-14 cm² passes what s-wave scattering allows at 300 K, so it only shows that the capture is very fast.", "direct_multiphonon_cross_section_at_300_K_cm²": {"HSE06": 1.2e-14, "DD-r²SCAN": 3.3e-14, "HISS": 1.3e-14, "r²SCAN": 7e-15}, "its_range_among_the_hybrids_in_decades": 0.4, "in_HSE06": {"coupling_eV_per_u½Å": 0.03, "coupling_taken_at": "C_O–Si_Hf(-1)", "Sommerfeld_factor_at_300_K": 1.0, "coefficient_at_300_K_cm³_per_s": 1.1e-07, "cross_section_cm²": {"150 K": 1.4e-14, "450 K": 1.1e-14}, "its_activation_energy_near_300_K_eV": 0.0}}, "hole_capture": {"reaction": "C_O–Si_Hf(-1) + h⁺ → C_O–Si_Hf(0)", "centre": "attractive", "energy_released_eV": {"HSE06": 3.36, "DD-r²SCAN": 3.63, "HISS": 3.87, "r²SCAN": 2.44}, "barrier_on_the_curves_eV": {"DD-r²SCAN": "not found, as the level stops moving", "HISS": "not found, as the level stops moving"}, "Marcus's_barrier_eV": {"HSE06": 0.08, "DD-r²SCAN": 0.14, "HISS": 0.14, "r²SCAN": 0.0}, "emitted_light_eV": {"HSE06": 1.28, "DD-r²SCAN": 1.56, "HISS": 1.73, "r²SCAN": 0.61}, "its_width_at_0_K_eV": {"HSE06": 0.47, "DD-r²SCAN": 0.49, "HISS": 0.47, "r²SCAN": 0.46}, "absorbed_light_that_frees_the_carrier_eV": {"DD-r²SCAN": 6.49}, "doubts_on_the_cross_section": "In r²SCAN the curves cross close to the minimum at which the coupling was taken, where a coupling that is linear in the move vanishes, so the cross-section may be off tenfold or more, mostly by being too small. An attractive centre often captures much faster through its hydrogen-like states.", "direct_multiphonon_cross_section_at_300_K_cm²": {"HSE06": 1.7e-19, "r²SCAN": 9.9e-16}, "in_HSE06": {"coupling_eV_per_u½Å": 0.043, "coupling_taken_at": "C_O–Si_Hf(-1)", "Sommerfeld_factor_at_300_K": 15.0, "coefficient_at_300_K_cm³_per_s": 1.2e-12, "cross_section_cm²": {"150 K": 8.4e-20, "450 K": 5.7e-19}, "its_activation_energy_near_300_K_eV": 0.06}}, "agreement_between_methods": {"the_level_lies": {"in the gap's upper half": "HSE06, DD-r²SCAN, HISS and r²SCAN"}, "the_lower_barrier_on_the_curves_is": {"the electron's": "HSE06 and r²SCAN"}, "the_electron's_capture_is": {"not inverted": "HSE06, HISS and r²SCAN", "inverted": "DD-r²SCAN"}, "the_hole's_capture_is": {"inverted": "HSE06, DD-r²SCAN, HISS and r²SCAN"}, "range_of_λ_among_the_hybrids_as_percent_of_its_mean": 8}, "atoms_in_HSE06": {"orbital_that_takes_the_carrier": "By Löwdin's projections at x = 0.5 and one k-point, which can make like atoms differ, it has 50% on C1 (mostly p), 16% on O1 (mostly p), 8% on Hf1 (mostly d) and 5% on Hf3 (mostly d), and 1% on the half of the atoms that is furthest from the defect.", "bonds_and_near_distances_that_change_most_Å_from_0_to_-1": ["O1–C1 1.601 → 2.554", "Hf3–C1 3.244 → 2.510", "Hf1–C1 2.553 → 2.331", "Hf4–O1 2.239 → 2.065", "Hf5–O1 2.261 → 2.109", "Hf2–C1 2.255 → 2.373"], "columns": "atom | place at x = 0, in Å from the defect's middle | move to x = 1, in Å | moments at x = 0 and 1, in μB | Bader charges likewise", "nearest_atoms": ["Si1 | 0.84 0.70 0.85 | 0.00 -0.12 -0.09 | 0.00 0.04 | 3.17 3.12", "C1 | -0.46 0.15 -0.28 | 0.25 -0.63 -0.04 | 0.00 0.56 | -1.40 -1.84", "O1 | -0.95 1.58 -0.79 | -0.06 0.27 -0.18 | 0.00 0.08 | -1.22 -1.35", "O2 | 2.05 -0.39 1.06 | 0.10 0.00 -0.01 | 0.00 0.01 | -1.54 -1.53", "O3 | 1.45 2.07 0.13 | -0.03 -0.08 -0.05 | 0.00 0.00 | -1.53 -1.55", "O4 | 0.95 1.22 2.47 | -0.03 -0.07 -0.07 | 0.00 0.00 | -1.53 -1.52", "Hf1 | -1.94 -1.81 0.44 | 0.03 -0.06 0.03 | 0.00 0.05 | 2.71 2.69", "Hf2 | -1.54 0.18 -2.25 | 0.04 0.05 0.08 | 0.00 0.10 | 2.67 2.69", "Hf3 | 0.77 -2.42 -1.83 | -0.06 0.10 0.08 | 0.00 0.05 | 2.72 2.71", "O5 | -2.63 -1.34 -1.50 | -0.01 0.04 0.03 | 0.00 0.01 | -1.37 -1.37", "O6 | -0.82 -3.40 -0.83 | -0.01 -0.07 0.03 | 0.00 0.01 | -1.42 -1.41", "O7 | 0.04 -0.96 -3.19 | 0.00 0.04 -0.01 | 0.00 0.00 | -1.42 -1.42", "O8 | -0.95 -1.04 2.15 | -0.04 -0.02 0.05 | 0.00 0.01 | -1.36 -1.35", "Hf4 | 0.69 2.74 -1.78 | -0.04 0.01 -0.03 | 0.00 0.01 | 2.78 2.77", "Hf5 | -1.97 3.17 0.46 | 0.04 -0.01 -0.05 | 0.00 0.01 | 2.77 2.77"]}, "curves_in_HSE06": {"columns": "x | Q in u½Å | the cell's energy in eV above its own minimum, of C_O–Si_Hf(0) | of C_O–Si_Hf(-1). Brackets mark a point that the curve leaves out, as one charge's electrons are changing their state there or before it, and a dash one that wasn't obtained.", "points": ["-0.46 | -2.08 | 2.686 | –", "-0.38 | -1.69 | 1.470 | –", "-0.28 | -1.24 | 0.638 | –", "-0.20 | -0.90 | 0.290 | (2.743)", "0.00 | 0.00 | 0.000 | (2.329)", "0.17 | 0.75 | 0.108 | 1.904", "0.33 | 1.49 | 0.351 | 1.291", "0.50 | 2.24 | 0.662 | 0.731", "0.67 | 2.99 | 1.015 | 0.324", "0.83 | 3.73 | 1.397 | 0.081", "1.00 | 4.48 | 1.790 | 0.000", "1.22 | 5.47 | 2.352 | 0.148", "1.44 | 6.44 | 3.113 | 0.631", "1.63 | 7.32 | 4.100 | 1.441", "1.82 | 8.16 | 5.425 | 2.646"]}, "host_crystal": {"primitive_cell_Å": ["5.1136 0.0000 -0.0068", "0.0000 5.1816 0.0000", "-0.8647 0.0000 5.2237"], "supercell_matrix": [[-1, 2, -1], [1, 2, 1], [2, -1, -1]], "nearest_image_Å": 12.4, "means_over_directions_in_r²SCAN": {"optical_permittivity": 4.55, "static_permittivity": 17.6, "mean_longitudinal_optical_phonon_meV": 83}, "masses_of_one_band_and_valley_in_HSE06": {"electron": {"density_of_states": 1.6, "harmonic_mean": 1.3}, "hole": {"density_of_states": 3.1, "harmonic_mean": 2.7}}}, "notes_on_the_results": {"notes_with_values_in_HSE06_unless_they_name_another_method": ["In C_O–Si_Hf(0), C has left its site.", "C_O–Si_Hf(0) is never the lowest charge (a negative U), by at least 0.15 eV: +2 and -2 are equal at 3.44 eV from the valence band's edge, though their lowest states and its own aren't all on one kind of site.", "At the other charge's structure C_O–Si_Hf(0) has a lower electronic state than the one whose values are given: by 0.69 eV in HSE06 (net spin 2 μB), 0.90 eV in DD-r²SCAN (net spin 2 μB), 0.86 eV in HISS (net spin 2 μB) and 0.67 eV in r²SCAN (net spin 2 μB).", "C_O–Si_Hf(-1) is never the lowest charge (a negative U), by at least 0.07 eV: +2 and -2 are equal at 3.44 eV from the valence band's edge, though their lowest states and its own aren't all on one kind of site.", "In HSE06, DD-r²SCAN, HISS and r²SCAN an atom moves by over 0.6 Å, so one straight vibration describes the change only roughly.", "In DD-r²SCAN and HISS the level stops moving along the line before it reaches the valence band. An excited state, which an extended curve may follow, or other motions could still take it there, so this doesn't show that holes are captured slowly.", "In DD-r²SCAN the carrier changes its orbital on the defect between the minima. The curves keep to one orbital, so barriers beyond that change are less sure."]}, "run_times": ["HSE06 relaxation and search for lower electronic states in our DFT code, 3 runs (144 atoms): 34 to 49 s each on one H100.", "HSE06 in our DFT code: both charges' relaxations, the points of both curves, and the searches for lower electronic states (144 atoms): 308 s on one H100.", "HSE06 relaxation of the perfect supercell, and band edges in the primitive cell, in our DFT code (144 atoms): 19 s on one H200.", "HSE06 electron–phonon couplings with the band edges in our DFT code (144 atoms): 174 s on one H100.", "DD-r²SCAN in our DFT code: both charges' relaxations, the points of both curves, and the searches for lower electronic states (144 atoms): 374 s on one H100.", "DD-r²SCAN relaxation of the perfect supercell, and band edges in the primitive cell, in our DFT code (144 atoms): 17 s on one H200.", "HISS in our DFT code: both charges' relaxations, the points of both curves, and the searches for lower electronic states (144 atoms): 368 s on one H100.", "HISS relaxation of the perfect supercell, and band edges in the primitive cell, in our DFT code (144 atoms): 49 s on one H200.", "r²SCAN in our DFT code: both charges' relaxations, the points of both curves, and the searches for lower electronic states (144 atoms): 1,752 s on 32 vCPUs (AMD EPYC 9755).", "r²SCAN relaxation of the perfect supercell, and band edges in the primitive cell, in our DFT code (144 atoms): 20 s on 32 vCPUs (AMD EPYC)."]}